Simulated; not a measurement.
{"material": "amorphous Sb₃₂Te₆₈", "family": "infrared chalcogenide glasses", "design": {"base": "Te", "second": "Sb", "second_percent": 32, "third": null, "third_percent": 0, "fourth": null, "fourth_percent": 0}, "nominal_atomic_percent": {"Sb": 32.0, "Te": 68.0}, "method": "One cell of this glass, which learned potentials quenched from the melt and DFT then relaxed. One cell's values scatter about the glass's. The melts were cooled under a load, which was chosen to bring six trial glasses near their measured densities. So fast a quench leaves more disorder than a real glass has, and the composition may really crystallise or unmix. The cells were relaxed in r²SCAN+rVV10 at one k-point, without spin, first by VASP and then more tightly by our DFT code, which moved this cell's atoms by up to 0.18 Å. The density, the neighbours, the spectrum and HSE06's levels are our DFT code's, of the cells as it left them. The moduli, the formation energy and any dielectric constant are VASP's, of the cells as VASP had left them. A cell counts as relaxed if no force is over 0.15 eV/Å. A learned potential proposes how the ions follow a strain or a field, and directions in which it slides are pinned. That can leave one cell's modulus a fifth too high. The moduli are Voigt's averages, an upper bound. Neighbours are counted within 0.4 Å of the sum of their covalent radii but not across four-membered rings, and their means are over the atoms. The mean bond length averages each kind of bond's median. The formation energy is from the elements' crystals and molecules, whose runs had their own cutoff and k-meshes, with no correction. The electrons' responses are plain r²SCAN's. The spectrum is our DFT code's, of independent electrons on a 2×2×2 mesh, with the empty bands raised by HSE06's shift. Tauc's line is fitted where α is 100,000 to 400,000 per cm. The index is at 1550 nm, from that spectrum alone. The index leaves out the defects' absorption, below the Tauc gap or under 0.25 eV in r²SCAN. From that cut up to the foot of the range of Tauc's fit, or to 0.2 eV above the cut if that is higher, ε₂ is capped by a curve of Tauc's form, (1 − cut/E)², which is scaled to meet the spectrum there, so that ε₂ falls to zero with no step. That shape is a choice. The cut, and the share of ε₂ that the cap keeps, are the whole glass's. A nearly gapless cell's index can be a fifth from the others'. In plain r²SCAN this cell's gap is 0.60 eV at Γ, but 0.41 eV on the spectrum's mesh, so a gap at Γ overstates its band gap.", "check_against_measurements": {"summary": "Against measurements on chalcogenide films and glasses, this method's mean error, and its root-mean-square error in a change, were: density 3% low and 4% (32 cases, and 1 with no value); Young's modulus 14% low and 20% (32 cases); index 7% high and 11% (18 cases); dielectric constant κ 4% high and 24% (8 cases, and 2 with no value); Tauc gap 22% low and 29% (27 cases). Over amorphous materials of all sorts, they were 1% high and 2% for 50 bond lengths, and 1% high and 13% for 53 coordination numbers. Between like materials the Tauc gap did no better than predicting no change. There were too few cases to judge dielectric constant κ. No formation energy or thermal conductivity was compared. The check didn't have the cap on the spectrum, or our DFT code's relaxation, spectra and levels, so the errors with those are untested.", "properties": {"density": {"bar": "met", "least_change_taken_as_resolved": "10%"}, "Young's modulus": {"bar": "missed, with an error in a change of 20%, against a bar of 13% and 44% for predicting no change", "least_change_taken_as_resolved": "22%"}, "refractive index": {"bar": "missed, with an error in a change of 11%, against a bar of 3.5% and 22% for predicting no change", "least_change_taken_as_resolved": "13%"}, "mean bond length": {"bar": "missed, with an error in a change of 2.7% among films, against a bar of 2% and 22% for predicting no change", "least_change_taken_as_resolved": "4%"}, "mean coordination number": {"bar": "missed, with an error in a change of 13% (15% among films), against a bar of 10% and 69% for predicting no change", "least_change_taken_as_resolved": "17%"}}, "failed": {"Tauc gap, between like materials": "an error in a change of 29%, against a bar of 9% and 24% for predicting no change"}}, "atoms_in_the_cell": {"Sb": 32, "Te": 68}, "density_g_per_cm3": 5.932, "youngs_modulus_gpa": null, "mean_coordination": 2.62, "mean_bond_length_angstrom": 2.902, "formation_energy_ev_per_atom": 0.014, "refractive_index": 5.291, "tauc_gap_ev": 0.64, "bulk_modulus_gpa": null, "shear_modulus_gpa": null, "hse06_gap_between_levels_at_gamma_ev": 0.832, "failures": [], "structure_from_the_learned_potential": {"cubic_cell_side_angstrom": 15.089, "positions_angstrom": {"Sb": [[11.058, 1.233, 10.898], [2.358, 0.804, 6.763], [7.661, 5.247, 2.111], [9.503, 8.948, 3.39], [0.604, 4.138, 0.97], [14.59, 3.103, 12.086], [11.753, 5.571, 1.853], [0.814, 14.299, 11.051], [10.142, 10.094, 11.057], [8.417, 1.166, 5.593], [12.308, 10.955, 7.188], [13.279, 6.919, 6.26], [11.09, 13.189, 12.948], [1.502, 9.43, 7.62], [1.378, 13.401, 3.825], [0.324, 9.547, 3.578], [1.557, 10.054, 14.449], [8.464, 4.722, 10.217], [11.804, 3.827, 8.071], [14.595, 3.021, 5.044], [4.715, 13.874, 9.564], [13.934, 7.211, 13.6], [5.237, 8.046, 7.875], [13.062, 10.385, 11.172], [8.391, 12.718, 4.12], [9.48, 7.933, 14.476], [0.464, 14.485, 15.009], [4.17, 6.871, 0.601], [6.757, 11.962, 12.635], [3.718, 8.077, 11.62], [5.363, 0.725, 2.817], [7.373, 5.09, 6.561]], "Te": [[6.97, 10.209, 10.41], [8.871, 13.334, 8.821], [0.827, 7.414, 0.544], [7.145, 2.891, 11.908], [6.667, 7.829, 1.742], [9.402, 5.107, 14.909], [7.656, 14.25, 11.166], [9.134, 11.199, 13.969], [2.077, 0.548, 1.981], [0.968, 9.284, 11.756], [10.557, 12.305, 2.136], [5.906, 5.019, 8.999], [3.473, 0.259, 11.844], [11.138, 14.575, 0.3], [14.626, 4.735, 7.624], [12.446, 13.636, 3.824], [9.049, 2.507, 8.461], [1.62, 2.321, 13.825], [12.03, 9.497, 4.588], [6.267, 2.978, 5.075], [12.907, 0.595, 13.0], [9.111, 1.782, 13.571], [3.962, 14.076, 5.323], [6.692, 7.482, 12.186], [10.743, 6.487, 7.729], [7.876, 10.013, 5.457], [5.001, 1.417, 8.359], [10.668, 7.458, 11.92], [0.128, 11.38, 5.731], [3.493, 2.724, 10.33], [8.227, 0.421, 2.805], [11.663, 4.0, 10.957], [13.838, 8.637, 8.486], [7.085, 15.075, 14.417], [14.505, 12.461, 1.801], [12.882, 0.875, 8.633], [5.719, 5.368, 13.807], [5.16, 10.396, 4.135], [5.356, 2.313, 0.408], [6.82, 11.602, 1.644], [5.351, 6.702, 5.419], [1.989, 13.132, 8.773], [2.924, 5.455, 12.746], [10.626, 13.554, 6.016], [4.188, 10.786, 10.326], [2.677, 10.828, 2.536], [9.575, 6.158, 4.087], [14.291, 5.595, 3.384], [10.85, 2.798, 5.017], [6.733, 13.748, 6.951], [4.327, 9.559, 14.149], [2.277, 12.887, 13.459], [4.287, 10.592, 6.827], [14.771, 15.043, 5.678], [4.895, 13.496, 1.124], [1.368, 7.619, 5.429], [9.977, 9.644, 8.219], [11.432, 2.54, 2.316], [0.283, 5.821, 11.393], [2.793, 6.973, 8.825], [13.097, 11.446, 13.792], [13.147, 12.763, 9.721], [3.732, 4.272, 1.959], [2.337, 3.124, 5.075], [11.925, 8.39, 0.854], [14.336, 1.763, 2.163], [0.372, 1.813, 9.496], [13.125, 4.557, 14.504]]}}, "structure_relaxed_by_dft": {"cubic_cell_side_angstrom": 15.211, "positions_angstrom": {"Sb": [[10.839, 1.261, 11.264], [2.288, 0.804, 6.824], [7.93, 5.395, 2.031], [9.79, 9.161, 3.176], [0.43, 4.139, 1.089], [14.661, 3.163, 12.266], [11.914, 5.813, 1.83], [0.759, 14.465, 11.029], [10.515, 10.144, 10.916], [8.681, 1.247, 5.686], [12.539, 10.937, 7.039], [13.318, 6.83, 6.378], [10.835, 12.968, 13.097], [1.566, 9.478, 7.681], [1.253, 13.705, 3.83], [0.314, 9.657, 3.675], [1.822, 10.113, 14.648], [8.264, 4.806, 10.55], [11.774, 3.734, 8.479], [14.645, 2.966, 5.07], [4.729, 14.081, 9.557], [14.333, 7.349, 13.571], [5.388, 8.058, 7.91], [13.355, 10.715, 10.926], [8.548, 12.725, 4.491], [9.566, 7.971, 14.342], [0.423, 14.523, 15.076], [4.408, 7.022, 0.992], [6.672, 12.083, 12.7], [3.797, 8.076, 11.758], [5.423, 0.8, 2.973], [7.511, 5.158, 6.7]], "Te": [[7.042, 10.235, 10.554], [8.963, 13.458, 8.86], [1.039, 7.451, 0.478], [6.904, 2.878, 12.108], [7.155, 8.041, 1.53], [9.613, 5.172, 14.921], [7.67, 14.307, 11.202], [8.877, 11.285, 14.318], [1.993, 0.558, 1.912], [1.127, 9.351, 11.968], [10.414, 12.238, 2.236], [5.868, 5.042, 9.011], [3.434, 0.196, 11.964], [11.193, 14.801, 0.003], [14.62, 4.599, 7.656], [12.484, 13.488, 3.681], [8.957, 2.64, 8.641], [1.564, 2.378, 13.927], [12.282, 9.377, 4.607], [6.627, 3.103, 5.031], [12.883, 0.636, 13.202], [8.923, 1.788, 13.76], [3.757, 14.089, 5.351], [6.856, 7.324, 12.466], [10.773, 6.656, 7.851], [8.029, 9.914, 5.324], [4.847, 1.549, 8.221], [11.032, 7.573, 11.869], [0.089, 11.516, 5.828], [3.356, 2.665, 10.323], [8.258, 0.311, 2.943], [11.464, 4.063, 11.332], [14.092, 8.504, 8.539], [6.951, 15.121, 14.564], [14.529, 12.509, 1.607], [12.817, 1.071, 8.992], [5.665, 5.447, 14.158], [5.025, 10.106, 4.003], [5.391, 2.385, 0.6], [6.535, 11.778, 2.112], [5.428, 6.716, 5.456], [1.98, 13.23, 8.833], [3.018, 5.515, 12.773], [10.896, 13.467, 6.143], [4.371, 11.043, 10.028], [2.654, 11.005, 2.606], [9.831, 6.301, 3.98], [14.404, 5.708, 3.34], [11.18, 2.873, 5.123], [6.909, 13.965, 7.011], [4.545, 9.554, 14.243], [2.377, 13.013, 13.62], [4.506, 10.718, 6.98], [14.722, 0.027, 5.701], [4.788, 13.723, 1.299], [1.558, 7.782, 5.437], [10.019, 9.411, 8.198], [11.48, 2.633, 2.385], [0.36, 5.801, 11.423], [2.87, 7.089, 8.828], [13.206, 11.564, 13.634], [13.372, 13.07, 9.453], [4.008, 4.447, 2.212], [2.296, 3.058, 5.087], [11.996, 8.54, 0.757], [14.227, 1.789, 2.135], [0.473, 1.875, 9.588], [13.363, 4.668, 14.586]]}}, "structure_as_vasp_had_left_it": {"cubic_cell_side_angstrom": 15.204, "positions_angstrom": {"Sb": [[10.848, 1.253, 11.175], [2.324, 0.779, 6.834], [7.903, 5.369, 2.032], [9.756, 9.141, 3.17], [0.498, 4.166, 1.059], [14.637, 3.167, 12.249], [11.899, 5.788, 1.839], [0.773, 14.454, 11.013], [10.518, 10.16, 10.949], [8.665, 1.235, 5.715], [12.566, 10.935, 7.019], [13.325, 6.879, 6.331], [10.825, 12.977, 13.09], [1.604, 9.501, 7.64], [1.296, 13.657, 3.796], [0.357, 9.591, 3.626], [1.801, 10.106, 14.65], [8.278, 4.816, 10.55], [11.801, 3.775, 8.438], [14.654, 2.961, 5.074], [4.768, 14.06, 9.563], [14.27, 7.327, 13.596], [5.373, 8.031, 7.908], [13.368, 10.733, 10.949], [8.522, 12.755, 4.462], [9.516, 7.967, 14.344], [0.397, 14.546, 15.079], [4.331, 6.995, 0.977], [6.637, 12.028, 12.706], [3.778, 8.081, 11.734], [5.387, 0.815, 2.975], [7.524, 5.139, 6.707]], "Te": [[7.045, 10.217, 10.549], [8.967, 13.44, 8.896], [1.038, 7.411, 0.495], [6.912, 2.891, 12.118], [7.121, 8.022, 1.538], [9.589, 5.161, 14.914], [7.621, 14.286, 11.22], [8.868, 11.291, 14.336], [2.021, 0.56, 1.907], [1.114, 9.341, 11.956], [10.426, 12.254, 2.267], [5.864, 5.046, 9.02], [3.44, 0.168, 11.99], [11.199, 14.835, 15.195], [14.608, 4.653, 7.677], [12.477, 13.535, 3.742], [8.951, 2.628, 8.649], [1.559, 2.395, 13.935], [12.275, 9.385, 4.574], [6.59, 3.104, 5.038], [12.898, 0.625, 13.148], [8.96, 1.772, 13.743], [3.841, 14.101, 5.326], [6.852, 7.324, 12.464], [10.753, 6.706, 7.815], [8.02, 9.898, 5.359], [4.872, 1.556, 8.228], [11.026, 7.573, 11.881], [0.129, 11.48, 5.77], [3.377, 2.642, 10.352], [8.24, 0.307, 2.958], [11.48, 4.064, 11.303], [14.056, 8.594, 8.503], [6.967, 15.13, 14.579], [14.503, 12.55, 1.662], [12.833, 1.098, 8.932], [5.646, 5.434, 14.145], [5.142, 10.064, 4.032], [5.381, 2.344, 0.538], [6.573, 11.771, 2.038], [5.431, 6.689, 5.449], [1.996, 13.199, 8.82], [2.996, 5.515, 12.75], [10.796, 13.569, 6.147], [4.367, 11.061, 10.049], [2.704, 10.927, 2.596], [9.806, 6.289, 3.985], [14.389, 5.691, 3.367], [11.148, 2.858, 5.133], [6.879, 13.945, 7.049], [4.522, 9.528, 14.242], [2.329, 12.988, 13.622], [4.504, 10.694, 6.916], [14.76, 15.193, 5.671], [4.777, 13.708, 1.311], [1.543, 7.724, 5.447], [10.034, 9.463, 8.206], [11.488, 2.614, 2.396], [0.325, 5.826, 11.42], [2.844, 7.069, 8.818], [13.192, 11.575, 13.67], [13.342, 13.079, 9.45], [3.857, 4.395, 2.133], [2.307, 3.071, 5.137], [11.973, 8.525, 0.768], [14.263, 1.806, 2.151], [0.523, 1.891, 9.579], [13.341, 4.652, 14.58]]}}, "notes_on_the_results": {"why_null": "Values of youngs_modulus_gpa, bulk_modulus_gpa and shear_modulus_gpa that aren't known to be sound are left out."}, "run_times": ["melt and quench on a learned NEP in LAMMPS, and an anneal on PET-MAD-S 1.6, 6 runs (100 atoms): 1,318 to 1,480 s each on 4 vCPUs (AMD EPYC).", "r²SCAN+rVV10 relaxation in our DFT code, 5 runs (100 atoms): 83 to 278 s each on 8 vCPUs (AMD EPYC).", "r²SCAN optical spectrum and HSE06 levels in our DFT code, 5 runs (100 atoms): 127 to 212 s each on 16 vCPUs (AMD EPYC, Intel Xeon)."]}